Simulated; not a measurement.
{"formula": "PbS", "space_group": "Cmcm", "property": "quasiparticle band gap", "method": {"name": "G₀W₀ from r²SCAN, without phonons or spin–orbit coupling, but for the values that name the coupling", "program": "dft", "known_error": "In our tests on nine simple compounds of Tl, Pb or Bi, G₀W₀ from r²SCAN was 0.3 eV too wide on average with spin–orbit coupling."}, "notes": ["For the gap with spin–orbit coupling, each band edge is moved as the coupling moves it in r²SCAN.", "The DFT code gives the quasiparticle levels, and our own scripts extrapolate them in plane waves and k-points and interpolate them onto a denser mesh of k-points.", "Coordinates of k are in the reciprocal axes of the conventional cell."], "structure": {"cell": {"a": 4.131, "b": 11.734, "c": 4.258}, "sites": [["Pb", "4c", 0, 0.1275, 0.25], ["S", "4c", 0, 0.3562, 0.25]], "relaxed_in": "r²SCAN+rVV10", "starting_structure": "a calculated one from the Materials Project"}, "values": {"band_gap_eV": 1.77, "gap_type": "indirect", "valence_top_at": "near k = (0, 1, 0.37)", "conduction_bottom_at": "zone-boundary point k = (0, 1, 0)", "least_direct_gap_eV": 1.83, "least_direct_gap_at": "near k = (0, 1, 0.37)", "numerical_error_eV": 0.06, "quasiparticle_weight_at_valence_top": 0.77, "quasiparticle_weight_at_conduction_bottom": 0.8, "gap_between_the_same_states_in_r²SCAN_eV": 1.36, "gap_between_the_same_states_with_bare_exchange_eV": 6.0, "band_gap_with_spin_orbit_eV": 1.41, "gap_type_with_spin_orbit": "direct", "conduction_bottom_with_spin_orbit_at": "near k = (0, 1, 0.36)", "least_direct_gap_with_spin_orbit_eV": 1.41}, "measured": ["Measured on PbS (phase not stated): band gap 0.41 eV (direct, bulk).", "Measured on PbS (phase not stated): band gap 0.41 eV (bulk value).", "Measured on PbS (rocksalt, Fm-3m): smallest direct gap 0.41 eV (300 K)."], "ground_state": {"method": "r²SCAN+rVV10", "program": "dft", "energy_above_hull_meV_per_atom": 19, "band_gap_eV": 1.33, "band_gap_with_spin_orbit_eV": 1.05, "magnetic_order": "none"}, "notes_on_the_results": {"notes": ["G₀W₀ starts from r²SCAN without rVV10, whose gap on this structure is 1.36 eV.", "On 144 k-points, with the screening and the empty bands cut off at 100 eV, G₀W₀'s gap is an unconverged 1.57 eV. Extrapolating the mesh, from 96 and 144 points, changes that by +0.02 eV. Extrapolating the basis, by runs with harder PAW files and cutoffs of up to 400 eV on a coarser mesh, and by a remainder that is fitted to higher cutoffs in small cells, changes it by +0.17 eV. An edge lies between the mesh's points, where the correction is interpolated. The numerical error is about ±0.06 eV, mostly from the basis.", "The remaining notes are on the crystal's structure and ground state.", "The crystal lies 19 meV per atom above another structure of this formula, a measured one (COD 9013402) in space group Fm-3m."]}, "run_times": {"this_property": ["G₀W₀@r²SCAN quasiparticle energies with their ground state, 4 runs (4 atoms): from 7 s (2×2×2 k-mesh, 254 bands, 100 eV screening cutoff) to 31 s (2×2×2 k-mesh, 1,010 bands, 260 eV screening cutoff) on 4 vCPUs (AMD EPYC), summing to 74 s.", "G₀W₀@r²SCAN quasiparticle energies with their ground state, 2 runs (4 atoms): 15 s (144 k-points, 254 bands, 100 eV screening cutoff) and 42 s (2×2×2 k-mesh, 1,903 bands, 400 eV screening cutoff) on 16 vCPUs (AMD EPYC).", "r²SCAN+rVV10 single point with band energies, 2 runs (4 atoms, 120 k-points): 5 s (bands at 3 k-points) and 7 s (bands at 48 k-points) on 4 vCPUs (AMD EPYC).", "r²SCAN single point, 2 runs (4 atoms): 4 s (420 k-points) and 5 s (120 k-points) on 4 vCPUs (AMD EPYC).", "r²SCAN single point with band energies, 5 runs (4 atoms, 120 k-points): from 4 s (bands at 21 k-points) to 7 s (bands at 116 k-points) on 4 vCPUs (AMD EPYC), summing to 26 s.", "r²SCAN+SOC single point with band energies (4 atoms, 120 k-points, with a search for the band edges over many further k-points): 7 s on 16 vCPUs (AMD EPYC).", "Together these used 25 vCPU-minutes."]}}